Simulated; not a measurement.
{"formula": "IrS2", "space_group": "Pnma", "property": "the band gap in LAK, TASK, mTASK or HLE17, semilocal stand-ins for a hybrid", "method": {"name": "a meta-GGA made for gaps, starting from the crystal as relaxed in r²SCAN", "program": "VASP 6.6.1", "settings": {"functional": "HLE17"}, "run_in": "HLE17", "in_general": "Each meta-GGA is self-consistent on the ground state's structure and magnetic order, without spin–orbit coupling. Against measured gaps, our mean signed errors for s–p semiconductors and for insulators over 4.5 eV were: TASK +0.1 and −0.5 eV, mTASK +0.4 and +0.5, LAK −0.2 and −2.4, HLE17 −0.3 and −1.7, and r²SCAN −0.6 and −2.5. All were low for oxides with empty d shells, and TASK averaged −0.7 in oxides and fluorides. VASP gives the levels, and our own scripts find the band edges. Any check in GPAW calls Libxc through a wrapper of our own for LAK and HLE17, and makes some of its PAW files afresh.", "caveats": ["HLE17's authors scaled its exchange and correlation empirically, partly to match semiconductors' measured band gaps, and this crystal may have been among those used."]}, "structure": {"cell": {"a": 19.947, "b": 3.58, "c": 5.655}, "sites": [["Ir", "4c", 0.0773, 0.25, 0.0733], ["Ir", "4c", 0.3039, 0.25, 0.0588], ["S", "4c", 0.1236, 0.25, 0.4531], ["S", "4c", 0.2633, 0.25, 0.6793], ["S", "4c", 0.3591, 0.25, 0.4366], ["S", "4c", 0.4914, 0.25, 0.7232]], "relaxed_in": "r²SCAN", "starting_structure": "a measured one from the Crystallography Open Database"}, "values": {"band_gap_in_HLE17_in_eV": 0.58, "excess_of_the_least_direct_gap_over_the_band_gap_in_HLE17_in_eV": 0.16}, "notes_on_the_results": {"notes": ["Band gap in HLE17, by VASP, on the structure that r²SCAN gave: 0.58 eV, indirect, from a point near k = (0, 0.15, 0.15) to the zone-boundary point k = (0, 0.5, 0.5). The least direct gap is 0.75 eV, at Γ. Here k is in the reciprocal axes of the conventional cell.", "Band gap in r²SCAN itself, by our DFT code in the ground state: 0.63 eV, indirect, from a point near k = (0.08, 0.15, 0.19) to a point near k = (0, 0, 0.1)."]}, "run_times": {"this_calculation": ["VASP, HLE17 ground state and band-edge search (24 atoms, 48 k-points): 18 min on 16 vCPUs (AMD EPYC)."]}}